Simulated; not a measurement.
{"formula": "Zn4InGaO7", "space_group": "P6_3/mmc", "property": "Seebeck coefficient against doping and temperature", "of": {"carriers": "holes"}, "method": {"name": "Boltzmann equation at a constant relaxation time, on r²SCAN's bands with spin–orbit coupling", "program": "The DFT code and BoltzTraP2 26.3.1", "known_error": "In our only tests with gaps over 1 eV in r²SCAN, on three oxides and TiCoSb, whose gaps reach 2.2 eV, it fell short of all 14 measured coefficients, typically by a third. Our checks add no k-points between the lines that a note describes, so a value can occasionally be off by several times what they show, above all where many bands cross near an edge, as in a supercell."}, "notes": ["Each mass is that of one parabolic band with as many holes and the same conductivity or Seebeck coefficient.", "While one sign of carrier conducts, the coefficient depends on how the relaxation time changes with energy, and not on its length. The second set of values has scattering in proportion to the density of states, which in doped crystals missed measurements by more, nearly always falling short, and sometimes had the wrong sign.", "Doping only moves the Fermi level in the static crystal's bands, which is crude at 10²¹ per cm³. Phonon drag and polarons are left out, and whether the crystal can be so doped or so heated isn't calculated.", "The remaining notes are on the crystal's structure and ground state.", "The gap of an oxide of Zn, Cd, In or tetravalent Sn in r²SCAN is often half the real one."], "caution": "Some of these results are doubtful; see the notes after them.", "values": {"net_doping_per_cm3": [1e+18, 1e+19, 1e+20, 1e+21], "seebeck_coefficient_microvolt_per_K": {"300 K": [667, 469, 277, 98], "600 K": [740, 542, 344, 148], "900 K": [776, 579, 381, 185]}, "seebeck_coefficient_with_scattering_by_density_of_states_microvolt_per_K": {"300 K": [605, 408, 225, 88], "600 K": [706, 508, 312, 125], "900 K": [694, 544, 347, 150]}, "seebeck_coefficient_by_axis_microvolt_per_K": {"a": {"300 K": [667, 470, 277, 98], "600 K": [739, 541, 343, 147], "900 K": [775, 578, 379, 183]}, "c": {"300 K": [null, null, null, null], "600 K": [null, null, null, null], "900 K": [null, null, null, null]}}, "conductivity_over_relaxation_time_1e18_per_ohm_m_s": {"300 K": [0.011, 0.11, 1.1, 11], "600 K": [0.011, 0.11, 1.1, 10], "900 K": [0.0098, 0.098, 0.98, 9.3]}, "conductivity_over_relaxation_time_by_axis_1e18_per_ohm_m_s": {"a": {"300 K": [0.016, 0.16, 1.6, 17], "600 K": [0.016, 0.16, 1.6, 15], "900 K": [0.015, 0.14, 1.4, 14]}, "c": {"300 K": [null, null, null, null], "600 K": [null, null, null, null], "900 K": [null, null, null, null]}}, "undoped_seebeck_coefficient_microvolt_per_K": {"900 K": -704}, "undoped_seebeck_coefficient_with_scattering_by_density_of_states_microvolt_per_K": {"900 K": -821}, "undoped_seebeck_coefficient_by_axis_microvolt_per_K": {"a": {"900 K": -640}, "c": {"900 K": null}}, "undoped_conductivity_over_relaxation_time_1e18_per_ohm_m_s": {"900 K": 0.00075}, "undoped_conductivity_over_relaxation_time_by_axis_1e18_per_ohm_m_s": {"a": {"900 K": 0.00079}, "c": {"900 K": null}}, "undoped_carriers_of_each_sign_per_cm3": {"900 K": 6300000000000000.0}, "fermi_level_below_the_valence_band_top_eV": {"300 K": [-0.13, -0.07, -0.01, 0.09], "600 K": [-0.32, -0.2, -0.08, 0.08], "900 K": [-0.53, -0.35, -0.17, 0.04]}, "conductivity_mass_in_electron_masses": {"300 K": [2.6, 2.6, 2.6, 2.5], "600 K": [2.6, 2.6, 2.6, 2.7], "900 K": [2.9, 2.9, 2.9, 3.0]}, "seebeck_mass_in_electron_masses": {"300 K": [3.8, 3.9, 3.9, 3.5], "600 K": [3.4, 3.4, 3.3, 3.0], "900 K": [3.0, 3.0, 3.0, 2.8]}, "highest_power_factor_over_relaxation_time_1e10_W_per_m_K2_s": {"300 K": 13, "600 K": 23, "900 K": 32}, "doping_at_that_power_factor_per_cm3": {"300 K": 5e+20, "600 K": 7e+20, "900 K": 1e+21}, "seebeck_coefficient_at_that_power_factor_microvolt_per_K": {"300 K": 148, "600 K": 174, "900 K": 185}, "gap_of_these_bands_eV": 1.52}, "structure": {"cell": {"a": 3.279, "c": 32.833}, "sites": [["Zn", "4e", 0, 0, 0.1713], ["Zn", "4f", "1/3", "2/3", 0.0928], ["In", "2a", 0, 0, 0], ["Ga", "2c", "1/3", "2/3", 0.25], ["O", "2b", 0, 0, 0.25], ["O", "4e", 0, 0, 0.1114], ["O", "4f", "1/3", "2/3", 0.0331], ["O", "4f", "1/3", "2/3", 0.19]], "relaxed_in": "r²SCAN", "starting_structure": "a calculated one from the Materials Project"}, "ground_state": {"method": "r²SCAN", "program": "dft", "energy_above_hull_meV_per_atom": 13, "magnetic_order": "none"}, "notes_on_the_results": {"notes": ["The bands have a gap of 1.52 eV, against a gap of 1.54 eV without spin–orbit coupling.", "The sums count the calculated bands' states within 1.2 eV of the band edges, with BoltzTraP2's limit on the Fermi function's argument (fd._FD_XMAX) set to 60. For the second set, our script finds the mean squared velocity at each energy in bins of 0.005 meV, on up to eight randomly shifted k-meshes.", "BoltzTraP2 interpolated the bands from 162 k-points that symmetry leaves distinct, and misses further points near the edges by about 2 meV. The crystal's lattice planes lie up to 32.8 Å apart, so each k-point near a band edge was put on a line of 16 across the zone, at right angles to those planes. As a check, the sums were repeated with lines of half as many, and with a Fourier series that is smoother from one line to the next, each time with other random shifts. That changes the given tables of Seebeck coefficients and conductivities by 5% or less, with a coefficient's size taken as at least 86 μV/K and at most 500. Any that it changes by over 5%, or doesn't give, is null, as is an axis's coefficient wherever its conductivity is. So is any mass or power factor that rests on one, or itself changes by over 10%, or whose best doping isn't settled.", "At 900 K and light doping, the undoped crystal's own electrons and holes shrink the second set's values. Those values then hang on the gap.", "The undoped values hang on the gap, and the coefficient above all on the assumption that electrons and holes have the same relaxation time. At 900 K they hold only for a perfect crystal, since a real one's defects can outnumber so few carriers. At 300 and 600 K so few carriers cross the gap that they aren't given.", "The values without an axis are for grains of all orientations side by side. It can conduct under 5% as well along c as it does at best, so the coefficient there is of little use.", "The highest power factor is sought among the dopings of 10¹⁷ to 10²¹ per cm³ that give the coefficient the carriers' own sign, and leave the Fermi level within 0.5 eV of the gap. At 900 K it is still rising at one of those limits."]}, "run_times": {"this_property": ["r²SCAN+SOC single point with band energies, 4 runs (26 atoms, 49 k-points): from 15 s (bands at 3 k-points) to 82 s (bands at 129 k-points) on 16 vCPUs, summing to 2.6 min.", "BoltzTraP2, band interpolation and Boltzmann transport, 3 runs (26 atoms, 28 bands): from 40 s (90 irreducible k-points) to 2.4 min (162 irreducible k-points) on 4 vCPUs (Intel Xeon), summing to 5.2 min.", "Together these used 62 vCPU-minutes."]}}